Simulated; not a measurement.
{"material": "AlN with Sc on 16.7% of the cation sites, as a (0001) film at +2% biaxial strain", "series": ["AlN with n Sc on cation sites, in a cell of 48 formula units, as a film at +2% strain: the number n changes", "AlN with 8 Sc on cation sites, in a cell of 48 formula units, as a film: the strain changes", "AlN with 8 X on cation sites, in a cell of 48 formula units, as a film at +2% strain: the element X changes"], "method": "Plane-wave PAW DFT in our DFT code, with static nuclei, in a neutral periodic cell of 48 formula units, Al40Sc8N48. Structures were searched with the learned potential PET-MAD, which also proposed the steps, and relaxed on r²SCAN+rVV10's forces at the k-point (¼, ¼, ¼). Values in r²SCAN, PBEsol and LDA are each relaxed again in that functional, on its own lattice, and HSE06's are single points on the r²SCAN+rVV10 structures. Energies, gaps and charges are taken on four k-points that include Γ, after a search for lower electronic states, which also tries spin in the main method, and in the others if the gap is narrow. A gap is between the last filled and the first empty level there, a defect's included. The smooth cutoff is centred at 570 eV, or 510 eV in HSE06. The film is a bulk cell with no surfaces, whose plane is held at this strain from the same composition's stress-free wurtzite phase (positive is tensile). Its height is free. The cations are in one fixed quasi-random arrangement. Coordinations are Hoppe's effective ones, with their weighted bond lengths. The dopants' and vacancies' sites aren't searched again in the reversed state, so it can differ in energy. Uniform reversal is a climbing elastic band on which the columns of atoms along c are held in step. The atoms are otherwise free. A barrier is its top over the starting state. That top wasn't tested for a second unstable direction, so a lower way may lie beside it. The polarisation is half the charge that a reversal moves along c, by Berry phases. Those phases, and the images' and the reversed state's energies, are at (¼, ¼, ¼). The steepest slope is the field along c at which the band's own path would run downhill throughout. Nothing is relaxed in a field, so it only estimates the intrinsic coercive field. Real films switch by nuclei and moving walls, at lower fields. The free path holds no atoms, and its barrier depends on the cell's size. It was searched with PET-MAD, on which its way between the saddles rests. The other methods have only the saddle that is highest in the main one.", "known_errors": ["The checks against measurements give mean differences, for r²SCAN+rVV10 unless another method is named. Our marks were set beforehand. A value's is in brackets, and changes between compositions or stresses have to be within 50% of their size, with 80% going the right way.", "The polarisation, against the remanent one of AlScN, AlBN, AlYN, AlGdN, GaScN and ZnMgO films: 7% off on 15 values (mark 10%); the changes are 37% off; 6 of 6 go the right way. This met our marks.", "The steepest slope of a uniform reversal's energy against its polarisation, in stress-free cells, against alloy films' coercive fields: 4.0 times as large on 9 values (mark 50%). This missed our marks. In clamped AlScN it's 6 times. Films switch by nuclei and moving walls.", "That slope's relative changes, against those of coercive fields: the changes are 39% off; 12 of 14 go the right way. This met our marks.", "Barriers have no measured values. Other dopants weren't checked, nor the effects of vacancies.", "VASP's r²SCAN+rVV10 differs by 1% on 6 barriers (of 228 meV per formula unit on average).", "In undoped crystals, on 24 barriers (of 409 meV per formula unit on average), the differences from the RPA are 3% for r²SCAN+rVV10, 4% for r²SCAN, 8% for PBEsol, 4% for LDA and 2% for HSE06.", "The free path is searched twice, the second time harder, and the lower sound one is kept. ", "Our DFT code warns that the Berry phases' mesh is coarse, but 2×2×4 k-points changed 7 polarisations by 0.2% at most.", "Another quasi-random arrangement of the dopants changed 12 uniform barriers by 4% on average, and 19 meV per formula unit at most."], "starting_state": {"r²SCAN+rVV10": {"a_A": 3.244, "c_A": 4.902, "c_over_a": 1.511, "mean_u": 0.3959, "least_and_most_buckling_of_a_column_A": [0.27, 0.57], "volume_per_cation_site_A3": 22.33, "by_element": {"Al": {"coordination": 4.0, "bond_A": 1.914, "bader_charge_e": 2.49}, "Sc": {"coordination": 4.0, "bond_A": 2.085, "bader_charge_e": 1.9}, "N": {"coordination": 3.9, "bond_A": 1.932, "bader_charge_e": -2.4}}, "mean_stress_in_the_plane_GPa": 7.1}, "gap_eV": {"r²SCAN+rVV10": 3.85, "HSE06": 4.76}}, "uniform_reversal": {"by the layered hexagonal structure": {"motion": "Each buckled layer flattens, and buckles the other way.", "barrier_meV_per_formula_unit": {"r²SCAN+rVV10": 194.4, "r²SCAN": 203.3, "PBEsol": 157.7, "LDA": 153.2, "HSE06": 193.2}, "polarisation_uC_per_cm2": {"r²SCAN+rVV10": 111.9, "r²SCAN": 112.4, "PBEsol": 110.0, "LDA": 111.0}, "steepest_slope_as_a_field_there_and_back_MV_per_cm": {"r²SCAN+rVV10": [21.5, 21.5], "r²SCAN": [22.3, 22.2], "PBEsol": [18.0, 18.0], "LDA": [18.0, 18.0]}, "reversed_state's_energy_meV_per_formula_unit": {"r²SCAN+rVV10": 0.8, "r²SCAN": 0.8, "PBEsol": 0.6, "LDA": 0.7}, "r²SCAN+rVV10": {"anions'_mean_travel_against_the_cations_A": 1.022, "effective_charge_of_an_anion_over_that_travel_e": -3.05, "images": {"charge_switched_uC_per_cm2": [0.0, 8.0, 18.6, 32.5, 51.5, 78.0, 112.1, 146.3, 172.6, 191.4, 205.3, 215.8, 223.8], "energy_meV_per_formula_unit": [0.0, 10.5, 39.1, 80.7, 129.0, 174.4, 194.2, 174.2, 129.1, 81.1, 39.6, 11.1, 0.8], "largest_force_left_eV_per_A": 0.03}}, "top": {"r²SCAN+rVV10": {"a_A": 3.244, "c_A": 4.351, "c_over_a": 1.341, "mean_u": 0.5003, "least_and_most_buckling_of_a_column_A": [-0.01, 0.0], "volume_per_cation_site_A3": 19.82, "by_element": {"Al": {"coordination": 4.0, "bond_A": 1.891, "bader_charge_e": 2.52}, "Sc": {"coordination": 4.6, "bond_A": 2.055, "bader_charge_e": 1.86}, "N": {"coordination": 4.0, "bond_A": 1.912, "bader_charge_e": -2.41}}, "mean_stress_in_the_plane_GPa": -17.6}, "gap_eV": {"r²SCAN+rVV10": 2.39, "HSE06": 3.24}}}}, "lowest_free_path_found": {"search": "PET-MAD relaxed 10 paths, towards 1 reversed state. The one that was kept, by its r²SCAN+rVV10 top, began as the route by the layered hexagonal structure, taken as a moving front. It has 20 high summits in PET-MAD, of which r²SCAN+rVV10 refined 1.", "barrier_meV_per_formula_unit": {"r²SCAN+rVV10": 67.6, "r²SCAN": 65.8, "PBEsol": 64.0, "LDA": 65.7, "HSE06": 65.5}, "r²SCAN+rVV10": {"barrier_eV_per_cell": 3.24, "barrier_over_the_lowest_uniform_one": 0.35, "columns_at_the_top": {"under a fifth of the way": 14, "on their way": 1, "over four fifths of the way": 9}}, "top": {"r²SCAN+rVV10": {"a_A": 3.244, "c_A": 4.913, "c_over_a": 1.515, "mean_u": 0.4777, "least_and_most_buckling_of_a_column_A": [-0.57, 0.57], "volume_per_cation_site_A3": 22.38, "by_element": {"Al": {"coordination": 3.9, "bond_A": 1.905, "bader_charge_e": 2.5}, "Sc": {"coordination": 4.0, "bond_A": 2.087, "bader_charge_e": 1.9}, "N": {"coordination": 3.8, "bond_A": 1.923, "bader_charge_e": -2.4}}, "mean_stress_in_the_plane_GPa": 4.8}, "gap_eV": {"r²SCAN+rVV10": 3.38, "HSE06": 4.26}}}, "changes": {"from": "AlN with Sc on 16.7% of the cation sites, as a (0001) film at 0% biaxial strain", "the barrier to uniform reversal by the layered hexagonal structure, in meV per formula unit": {"r²SCAN+rVV10": -135.9, "r²SCAN": -134.2, "PBEsol": -130.8, "LDA": -135.8, "HSE06": -134.0, "methods_agree_on_the_sign": "yes"}, "the barrier on the lowest free path found, in meV per formula unit": {"r²SCAN+rVV10": -10.2, "r²SCAN": -8.9, "PBEsol": -11.0, "LDA": -12.2, "HSE06": -9.1, "methods_agree_on_the_sign": "yes"}, "the polarisation that reverses by the layered hexagonal structure, in μC/cm²": {"r²SCAN+rVV10": -11.6, "r²SCAN": -11.1, "PBEsol": -12.3, "LDA": -12.8, "methods_agree_on_the_sign": "yes"}}, "r²SCAN+rVV10_structure_at_the_top_by_the_layered_hexagonal_structure": {"cell_A": [[9.731, 0.0, 0.0], [0.0, 11.236, 0.0], [0.0, 0.0, 8.701]], "fractional_positions": {"Al": "0.0012 0.0017 0.9731; 0.1634 0.2479 0.9725; 0.9991 0.1642 0.2232; 0.1640 0.4111 0.2202; 0.9955 0.0013 0.4747; 0.1600 0.2480 0.4750; 0.9971 0.1665 0.7245; 0.1594 0.4108 0.7266; 0.0031 0.5016 0.9704; 0.1625 0.7542 0.9729; 0.0033 0.6700 0.2226; 0.1630 0.9217 0.2205; 0.9983 0.5017 0.4775; 0.1600 0.7535 0.4747; 0.9980 0.6666 0.7252; 0.1608 0.9210 0.7271; 0.3293 0.0012 0.9731; 0.4991 0.2474 0.9759; 0.3298 0.1692 0.2205; 0.4999 0.4074 0.2218; 0.5033 0.2454 0.4724; 0.3296 0.1658 0.7273; 0.3308 0.4945 0.9739; 0.4998 0.7513 0.9703; 0.4990 0.9240 0.2237; 0.5043 0.7531 0.4778; 0.5023 0.9208 0.7240; 0.8346 0.2520 0.9707; 0.6676 0.1646 0.2266; 0.6723 0.9992 0.4746; 0.8335 0.2494 0.4772; 0.6699 0.1644 0.7215; 0.8376 0.4179 0.7249; 0.6682 0.5006 0.9715; 0.8386 0.7488 0.9713; 0.8383 0.9182 0.2259; 0.6709 0.5003 0.4769; 0.8368 0.7510 0.4769; 0.6731 0.6707 0.7248; 0.8371 0.9158 0.7222", "Sc": "0.3311 0.0014 0.4745; 0.5060 0.4102 0.7266; 0.3297 0.6667 0.2216; 0.3303 0.4923 0.4720; 0.3306 0.6703 0.7250; 0.6696 0.9997 0.9737; 0.8377 0.4150 0.2235; 0.6686 0.6702 0.2236", "N": "0.9998 0.0029 0.2231; 0.1619 0.2471 0.2208; 0.9973 0.1650 0.4765; 0.1496 0.4085 0.4746; 0.9974 0.0032 0.7250; 0.1631 0.2463 0.7270; 0.9972 0.1667 0.9715; 0.1640 0.4130 0.9726; 0.0142 0.5086 0.2223; 0.1567 0.7606 0.2203; 0.0001 0.6654 0.4769; 0.1523 0.9146 0.4743; 0.0012 0.5011 0.7259; 0.1526 0.7590 0.7276; 0.0013 0.6654 0.9712; 0.1651 0.9200 0.9735; 0.3307 0.0036 0.2197; 0.5001 0.2429 0.2229; 0.3305 0.1807 0.4734; 0.5153 0.4084 0.4716; 0.3304 0.9996 0.7281; 0.5002 0.2325 0.7253; 0.3310 0.1677 0.9746; 0.5006 0.4144 0.9766; 0.3327 0.4830 0.2199; 0.4983 0.7644 0.2228; 0.3318 0.6775 0.4748; 0.5118 0.9154 0.4766; 0.3222 0.4909 0.7267; 0.5128 0.7571 0.7256; 0.3314 0.6645 0.9735; 0.4883 0.9144 0.9714; 0.6692 0.9994 0.2281; 0.8339 0.2382 0.2261; 0.6690 0.1645 0.4744; 0.8349 0.4168 0.4794; 0.6719 0.9996 0.7204; 0.8327 0.2516 0.7220; 0.6685 0.1780 0.9739; 0.8369 0.4178 0.9692; 0.6560 0.4939 0.2206; 0.8467 0.7564 0.2265; 0.6691 0.6665 0.4792; 0.8350 0.9161 0.4745; 0.6801 0.5074 0.7280; 0.8365 0.7519 0.7220; 0.6689 0.6689 0.9693; 0.8470 0.9102 0.9738"}}, "run_times": ["one route's r²SCAN+rVV10 relaxations and elastic bands in our DFT code, with starts and steps from PET-MAD (96 atoms): 509 s on 8 vCPUs (AMD EPYC).", "a search for paths with PET-MAD, and its r²SCAN+rVV10 saddles in our DFT code, 2 runs (96 atoms): 1,707 to 4,158 s each on 16 vCPUs (AMD EPYC).", "r²SCAN+rVV10 single points in our DFT code, with a search for lower electronic states and Bader charges (96 atoms): 198 s on 16 vCPUs (AMD EPYC).", "the phases, bands and saddle relaxed again in r²SCAN, in our DFT code, with steps from PET-MAD (96 atoms): 409 s on 8 vCPUs (AMD EPYC).", "r²SCAN single points in our DFT code, with a search for lower electronic states (96 atoms): 79 s on 16 vCPUs (AMD EPYC).", "the phases, bands and saddle relaxed again in PBEsol, in our DFT code, with steps from PET-MAD (96 atoms): 339 s on 8 vCPUs (AMD EPYC).", "PBEsol single points in our DFT code, with a search for lower electronic states (96 atoms): 24 s on 16 vCPUs (AMD EPYC).", "the phases, bands and saddle relaxed again in LDA, in our DFT code, with steps from PET-MAD (96 atoms): 296 s on 8 vCPUs (AMD EPYC).", "LDA single points in our DFT code, with a search for lower electronic states (96 atoms): 27 s on 16 vCPUs (AMD EPYC).", "HSE06 single points in our DFT code, with a search for lower electronic states (96 atoms): 28 s on one H200.", "r²SCAN+rVV10 single points in our DFT code, with a search for lower electronic states and Berry phases (96 atoms): 187 s on 16 vCPUs (AMD EPYC).", "r²SCAN single points in our DFT code, with a search for lower electronic states and Berry phases (96 atoms): 190 s on 16 vCPUs (AMD EPYC).", "PBEsol single points in our DFT code, with a search for lower electronic states and Berry phases (96 atoms): 52 s on 16 vCPUs (AMD EPYC).", "LDA single points in our DFT code, with a search for lower electronic states and Berry phases (96 atoms): 39 s on 16 vCPUs (AMD EPYC)."]}